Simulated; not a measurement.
{"formula": "Ca2MgPt3Al4", "space_group": "P-4m2", "property": "relaxed structure and formation energy", "method": {"name": "r²SCAN", "program": "our DFT code", "known_error": "On alloys and other crystals with few anions or none in our tests, it missed measured formation enthalpies by 0.05 eV per atom and volumes by 1.5% on average. Its competing phases and elements may have used any of our builds. Put on one zero, their energies agreed within 0.13 meV per atom in nine of ten, but about one magnetic run in fifty ended in another state."}, "notes": ["A learned potential took the relaxation's first steps, and DFT finished it. No distortion of lower symmetry was looked for, except any that an order of spins or orbitals brings, so the crystal may be unstable against one.", "The values with spin–orbit coupling rest on a further run, with no atom moved. All the others leave it out. In our tests on six compounds, our DFT code and VASP differed by 0.01 eV per atom on average in the coupling's effect on the formation energy.", "The hull is built from a list of measured and predicted phases of these elements, in the same method. Most of those were relaxed by a learned potential and then loosely by DFT, which in a few left the potential's cell as it was.", "In our tests the cohesive energies of 22 transition metals missed by 0.4 eV per atom on average, and a compound carries its elements' errors in proportion.", "The states at the Fermi level are averaged over about 0.1 eV.", "A label such as Pt1 counts that element's sites, in the structure's order.", "The formation energy is relative to fcc Ca, hcp Mg, fcc Pt and fcc Al.", "Our list of phases has no other structure of this formula, so none was compared."], "structure": {"cell": {"a": 4.16, "c": 11.144}, "sites": [["Ca", "2g", 0, 0.5, 0.2608], ["Mg", "1a", 0, 0, 0], ["Pt", "1b", 0.5, 0.5, 0], ["Pt", "2g", 0, 0.5, 0.6289], ["Al", "1c", 0.5, 0.5, 0.5], ["Al", "1d", 0, 0, 0.5], ["Al", "2g", 0, 0.5, 0.8528]], "relaxed_in": "r²SCAN", "before_relaxation": {"source": "a calculated one from the Alexandria database", "space_group": "P-4m2", "cell": {"a": 4.154, "c": 11.347}, "sites": [["Ca", "2g", 0, 0.5, 0.2608], ["Mg", "1a", 0, 0, 0], ["Pt", "1b", 0.5, 0.5, 0], ["Pt", "2g", 0, 0.5, 0.6296], ["Al", "1c", 0.5, 0.5, 0.5], ["Al", "1d", 0, 0, 0.5], ["Al", "2g", 0, 0.5, 0.852]]}}, "values": {"formation_energy_eV_per_atom": -0.877, "energy_above_hull_meV_per_atom": 82, "cohesive_energy_eV_per_atom": 4.61, "band_gap_eV": 0.0, "states_at_fermi_level_per_eV_per_atom": 0.48, "unenhanced_sommerfeld_coefficient_mJ_per_K2_per_mol_of_atoms": 1.13, "density_g_per_cm3": 6.87, "volume_Å3_per_atom": 19.29, "magnetic_order": "none", "formation_energy_with_spin_orbit_eV_per_atom": -0.865, "band_gap_with_spin_orbit_eV": 0.0, "states_at_fermi_level_with_spin_orbit_per_eV_per_atom": 0.46, "dimensions_of_bonding": 3, "is_polar": false, "nearest_neighbours_Å": {"Pt–Al": 2.5, "Mg–Al": 2.65, "Ca–Pt": 3.19}, "neighbours": {"Ca": "6 Pt (4 at 3.19 and 2 at 3.57 Å), 8 Al (4 at 3.20 and 4 at 3.38 Å) and 2 Mg at 3.57 Å", "Mg": "4 Al at 2.65 Å, 4 Pt at 2.94 Å and 4 Ca at 3.57 Å [distorted cuboctahedron]", "Pt1": "4 Al at 2.65 Å, 4 Mg at 2.94 Å and 4 Ca at 3.57 Å [distorted cuboctahedron]", "Pt2": "5 Al (1 at 2.50 and 4 at 2.53 Å) and 4 Ca at 3.19 Å", "Al1 and Al2": "4 Pt at 2.53 Å, 4 Al at 2.94 Å and 4 Ca at 3.38 Å [distorted cuboctahedron]", "Al3": "3 Pt (1 at 2.50 and 2 at 2.65 Å), 2 Mg at 2.65 Å and 4 Ca at 3.20 Å"}, "lowest_mixture_of_other_formulas": [{"formula": "CaPtAl", "space_group": "Pnma", "share_of_atoms": 0.375, "formation_energy_eV_per_atom": -1.034, "structure_is_from": "the Materials Project"}, {"formula": "CaPt3Al5", "space_group": "Pnma", "share_of_atoms": 0.225, "formation_energy_eV_per_atom": -1.036, "structure_is_by_analogy": true}, {"formula": "CaPtAl2", "space_group": "Cmcm", "share_of_atoms": 0.2, "formation_energy_eV_per_atom": -0.933, "structure_is_by_analogy": true}, {"formula": "Mg2PtAl", "space_group": "P6_3/mmc", "share_of_atoms": 0.2, "formation_energy_eV_per_atom": -0.759, "structure_is_from": "OQMD"}], "energy_above_that_mixture_meV_per_atom": 82}, "notes_on_the_results": {"notes": ["No lower state came from starting with parallel or opposed spins."]}, "run_times": {"relaxation_and_ground_state": ["The learned potential PET-MAD, first guess at the structure, which DFT may not use (10 atoms): 15 s on 4 vCPUs (Intel Xeon).", "Our DFT code, r²SCAN single point, 9 runs (10 atoms): from 15 s (196 k-points, light settings) to 37 s (196 k-points, spin-polarised, light settings) on 4 vCPUs (Intel Xeon), summing to 3.7 min.", "Our DFT code, r²SCAN single point, 3 runs (20 atoms, spin-polarised, light settings): from 9 s (98 k-points) to 23 s (108 k-points) on 16 vCPUs (AMD EPYC), summing to 46 s.", "Our DFT code, r²SCAN relaxation (10 atoms, 196 k-points, 5 steps): 28 s on 4 vCPUs (Intel Xeon).", "Our DFT code, r²SCAN single point with band energies (10 atoms, 256 k-points, bands at 115 k-points): 13 s on 16 vCPUs (AMD EPYC).", "Our DFT code, r²SCAN single point with density of states (10 atoms, 147 k-points, 1,176-point k-mesh for the density of states): 9 s on 16 vCPUs (Intel Xeon).", "Our DFT code, r²SCAN+SOC single point with density of states (10 atoms, 147 k-points, 1,176-point k-mesh for the density of states): 30 s on 16 vCPUs (AMD EPYC).", "Together these used 44 vCPU-minutes."]}}